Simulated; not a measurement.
{"formula": "CoIn2IO8", "space_group": "Cmmm", "property": "refractive index and optical absorption", "method": {"name": "r²SCAN by independent particles, moved to HSE06's gap, without excitons, local fields, phonons or spin–orbit coupling", "program": "dft", "known_error": "We have no test on magnets, and in our tests on 54 other crystals with direct gaps over 1.2 eV, it missed the refractive index measured below the gap by 3% on average."}, "notes": ["The onsets share the error of HSE06's gap. In our tests on 44 magnetic insulators of 3d metals, HSE06 missed the measured gap, mostly an edge of absorption, by 0.7 eV on average, and was usually too wide.", "The remaining notes are on the crystal's structure and ground state.", "r²SCAN can choose the wrong magnetic order, or give one to a crystal that really has none."], "caution": "Some of these results are doubtful; see the notes after them.", "values": {"refractive_index_at_long_wavelengths": 2.1, "electronic_permittivity": 4.4, "refractive_index_at_589_nm": 2.19, "refractive_index_at_589_nm_by_polarisation": {"along a": 2.39, "along b": 1.98, "along c": 2.2}, "birefringence_at_long_wavelengths": 0.316, "birefringence_at_589_nm": 0.41, "abbe_number": 14, "onset_of_direct_absorption_at_1_per_μm_eV": 3.44, "onset_above_band_gap_eV": 0.69, "onset_of_direct_absorption_at_10_per_μm_eV": 3.72, "direct_absorption_at_589_nm_per_μm": 0, "efficiency_of_an_ideal_solar_cell_0.5_μm_thick_by_direct_absorption_percent": 2.5}, "structure": {"cell": {"a": 6.509, "b": 6.874, "c": 6.391}, "sites": [["Co", "2a", 0, 0, 0], ["In", "4l", 0, 0.5, 0.2434], ["I", "2d", 0, 0, 0.5], ["O", "4g", 0.2826, 0, 0], ["O", "4h", 0.2892, 0, 0.5], ["O", "8n", 0, 0.1808, 0.2775]], "relaxed_in": "r²SCAN", "starting_structure": "a calculated one from the Alexandria database"}, "ground_state": {"method": "r²SCAN", "program": "dft", "energy_above_hull_meV_per_atom": 44, "magnetic_order": "antiferromagnetic"}, "notes_on_the_results": {"notes": ["Every transition is moved up by 1.66 eV, which makes the least direct gap 2.87 eV, as in HSE06. The band gap in HSE06 is 2.75 eV, and without phonons nothing is absorbed between the two.", "The transition across r²SCAN's least direct gap is forbidden or nearly so: its Kane energy 2|p|²/m is under 0.01 eV. No transition at that point up to 3.0 eV higher has a mean Kane energy of 1 eV.", "Direct absorption that is under 1 per μm, but can still matter in a thick piece, begins at the least direct gap of 2.87 eV.", "Some polarisation reaches 1 per μm at 2.87 eV, but from 2.96 to 3.31 eV none does, and only at 3.48 eV do they all. By axis, it is first reached at 3.31 eV along a, 3.45 eV along b and 2.87 eV along c. In between, the strongest absorption falls back to 0.01 per μm, at 3.18 eV.", "Up to 10 eV, the mean ε₂, smoothed by 0.1 eV, has 5 peaks, of which the lowest in energy and the most prominent are 5.3 at 3.9 eV, 4.7 at 4.2 eV, 3.4 at 5.0 eV and 3.0 at 9.0 eV.", "Sunlight (AM1.5G) offers 3.5 mA/cm² above the band gap of 2.75 eV, of which a film 500 nm thick on a mirror, with no reflection at its front, absorbs 1.1 by direct transitions. With only the radiative loss of a perfect absorber with that gap, a film's efficiency would be 2.5%. That is as uncertain as the absorption near the edge.", "The shift exceeds the gap that it corrects, so the strength of the absorption near the edge is uncertain. Where that absorption is strong, the index is uncertain too, even at long wavelengths. In a magnet one shift for all transitions is crude, and those within an ion's own shell, which colour many such crystals, are missing. If p, d or f levels of I form a band edge, spin–orbit coupling mixes them, which can brighten a weak or forbidden transition, though not one that parity forbids, and can shrink the spread between polarisations.", "The order of its spins splits polarisations that the given structure makes alike, so the spread of the onsets is unsure, and the birefringence may owe something to that order.", "A weaker band lies below the main absorption, and the onset at 1 per μm may be either's.", "The remaining notes are on the crystal's structure and ground state.", "Without a U, the gap in r²SCAN of a compound with moments on an open d shell can be several times too narrow."]}, "run_times": {"this_property": ["HSE06 single point with band energies (24 atoms, 30 k-points, bands at 7 k-points, spin-polarised): 58 s on 16 vCPUs (Intel Xeon).", "r²SCAN single point with independent-particle optics (24 atoms, 128 k-points, 183 bands, k·p interpolation between the k-points, spin-polarised): 98 s on 16 vCPUs (Intel Xeon).", "r²SCAN single point with independent-particle optics (24 atoms, 128 k-points, 1 k-point for the optics, 41 empty bands, spin-polarised): 33 s on 16 vCPUs (Intel Xeon).", "Together these used 50 vCPU-minutes."]}}